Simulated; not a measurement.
{"formula": "ScZr2Fe3", "space_group": "P4/mmm", "property": "altermagnetism and spin splitting", "method": {"name": "r²SCAN", "program": "dft", "known_error": "Its classing of a given order agreed with a second analysis for all 137 antiferromagnets in our tests, so it is as sure as the calculated order and structure."}, "notes": ["In the calculated order, spins are opposed in all of the Fe1–Fe2 pairs at 3.12 Å and in none of the Fe1–Fe1 pairs at 3.20 Å. An element's sites are numbered as they come in the structure. The real crystal's pattern can be another.", "The remaining notes are on the crystal's structure and ground state.", "r²SCAN puts the magnetic metals Cr, Fe and Co too low in energy beside many of their compounds, so one that has been made can seem unstable, most of all where that element is among its competing phases.", "r²SCAN can give a metal moments that are too large, or that the real one lacks, and can choose the wrong order."], "values": {"is_altermagnet": false, "largest_spin_moment_within_a_sphere_μB": 2.02}, "structure": {"cell": {"a": 3.204, "c": 9.555}, "sites": [["Sc", "1a", 0, 0, 0], ["Zr", "2g", 0, 0, 0.3337], ["Fe", "1d", 0.5, 0.5, 0.5], ["Fe", "2h", 0.5, 0.5, 0.1733]], "relaxed_in": "r²SCAN", "starting_structure": "a guess, made by putting other elements into a known structure and scaling its cell"}, "ground_state": {"method": "r²SCAN", "program": "dft", "energy_above_hull_meV_per_atom": 187, "magnetic_order": "antiferromagnetic"}, "notes_on_the_results": {"notes": ["It isn't an altermagnet, since a translation takes one spin's atoms to the other's, which makes the two spins' bands the same at every k-point. None of the orders that were searched is one."]}}